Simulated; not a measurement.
{"material": "amorphous Ge₂₇Se₄₅Te₂₈", "family": "selector and phase-change alloys", "design": {"base": "Se", "second": "Te", "second_percent": 28, "third": "Ge", "third_percent": 27, "fourth": null, "fourth_percent": 0}, "nominal_atomic_percent": {"Ge": 27.0, "Se": 45.0, "Te": 28.0}, "method": "One cell of this glass, which learned potentials quenched from the melt and DFT then relaxed. One cell's values scatter about the glass's. The melts were cooled under a load, which was chosen to bring six trial glasses near their measured densities. So fast a quench leaves more disorder than a real glass has, and the composition may really crystallise or unmix. VASP then calculated the cells in r²SCAN+rVV10 at one k-point, without spin. A learned potential proposes how the ions follow a strain or a field, and directions in which it slides are pinned. That can leave one cell's modulus a fifth too high. The moduli are Voigt's averages, an upper bound. Neighbours are counted within 0.4 Å of the sum of their covalent radii but not across four-membered rings, and their means are over the atoms. The mean bond length averages each kind of bond's median. The formation energy is from the elements' crystals and molecules, with no correction. The electrons' responses are plain r²SCAN's. The spectrum is of independent electrons on a finer mesh, with the empty bands raised by HSE06's shift. Tauc's line is fitted where α is 100,000 to 400,000 per cm. The index is at 1550 nm, from that spectrum alone. The index leaves out the defects' absorption, below the Tauc gap or under 0.25 eV in r²SCAN. A nearly gapless cell's index can be a fifth from the others'.", "check_against_measurements": {"summary": "Against measurements on chalcogenide films and glasses, this method's mean error, and its root-mean-square error in a change, were: density 3% low and 4% (32 cases, and 1 with no value); Young's modulus 14% low and 20% (32 cases); index 7% high and 11% (18 cases); dielectric constant κ 4% high and 24% (8 cases, and 2 with no value); Tauc gap 22% low and 29% (27 cases). Over amorphous materials of all sorts, they were 1% high and 2% for 50 bond lengths, and 1% high and 13% for 53 coordination numbers. Between like materials the Tauc gap did no better than predicting no change. There were too few cases to judge dielectric constant κ. No formation energy or thermal conductivity was compared.", "properties": {"density": {"bar": "met", "least_change_taken_as_resolved": "10%"}, "Young's modulus": {"bar": "missed, with an error in a change of 20%, against a bar of 13% and 44% for predicting no change", "least_change_taken_as_resolved": "22%"}, "refractive index": {"bar": "missed, with an error in a change of 11%, against a bar of 3.5% and 22% for predicting no change", "least_change_taken_as_resolved": "13%"}, "mean bond length": {"bar": "missed, with an error in a change of 2.7% among films, against a bar of 2% and 22% for predicting no change", "least_change_taken_as_resolved": "4%"}, "mean coordination number": {"bar": "missed, with an error in a change of 13% (15% among films), against a bar of 10% and 69% for predicting no change", "least_change_taken_as_resolved": "17%"}}, "failed": {"Tauc gap, between like materials": "an error in a change of 29%, against a bar of 9% and 24% for predicting no change"}}, "atoms_in_the_cell": {"Ge": 27, "Se": 45, "Te": 28}, "density_g_per_cm3": 4.676, "youngs_modulus_gpa": 16.675, "mean_coordination": 2.56, "mean_bond_length_angstrom": 2.478, "formation_energy_ev_per_atom": -0.104, "static_dielectric_constant": 12.664, "refractive_index": 2.972, "tauc_gap_ev": 1.044, "bulk_modulus_gpa": 13.108, "shear_modulus_gpa": 6.473, "electronic_dielectric_constant": 8.463, "hse06_gap_between_levels_at_gamma_ev": 1.299, "failures": [], "structure_from_the_learned_potential": {"cubic_cell_side_angstrom": 14.761, "positions_angstrom": {"Ge": [[10.633, 11.173, 1.021], [8.194, 2.612, 9.415], [1.51, 0.963, 6.065], [8.057, 5.422, 7.908], [13.742, 10.588, 14.595], [5.813, 12.672, 8.255], [0.96, 7.675, 6.869], [3.999, 13.121, 5.359], [12.761, 5.217, 6.999], [4.261, 12.646, 1.654], [6.074, 11.791, 11.298], [11.272, 6.157, 12.939], [8.685, 13.47, 13.568], [14.668, 5.138, 13.352], [13.454, 5.984, 3.352], [12.337, 12.896, 1.835], [14.521, 9.67, 3.687], [13.682, 6.649, 10.042], [10.372, 5.706, 5.266], [5.785, 0.139, 5.337], [5.714, 3.677, 11.927], [7.064, 13.704, 2.197], [12.843, 14.727, 7.61], [7.946, 5.437, 13.982], [3.516, 2.834, 4.642], [10.996, 11.312, 4.608], [2.953, 3.53, 13.309]], "Se": [[2.195, 1.078, 3.764], [10.194, 14.705, 12.338], [13.943, 1.341, 6.015], [11.101, 6.467, 3.135], [6.372, 13.503, 12.925], [8.058, 5.469, 5.485], [9.225, 11.161, 13.871], [3.522, 3.954, 11.035], [9.776, 4.393, 9.158], [11.25, 7.038, 7.033], [10.848, 3.832, 12.401], [13.46, 12.421, 7.46], [7.637, 11.733, 9.47], [13.583, 4.48, 9.05], [6.138, 0.206, 7.699], [0.08, 7.65, 2.369], [14.657, 5.794, 5.588], [12.56, 9.546, 5.031], [6.873, 5.724, 11.87], [13.009, 6.308, 14.545], [6.304, 11.473, 1.817], [8.9, 14.495, 0.969], [7.807, 14.072, 4.408], [13.019, 0.833, 9.837], [11.937, 9.245, 0.586], [2.815, 12.224, 3.495], [9.344, 10.73, 2.982], [3.092, 4.766, 3.347], [7.089, 1.875, 11.395], [11.532, 3.666, 5.724], [1.923, 5.235, 14.607], [3.039, 12.036, 14.513], [11.646, 7.434, 10.994], [5.328, 11.379, 6.33], [9.451, 7.279, 13.979], [11.881, 13.442, 4.073], [2.706, 2.847, 6.876], [2.377, 6.289, 8.162], [6.364, 3.803, 8.319], [5.82, 2.373, 4.525], [5.041, 0.097, 1.648], [0.768, 6.269, 11.45], [4.168, 12.44, 9.988], [14.472, 11.616, 1.962], [5.095, 3.04, 14.175]], "Te": [[5.206, 8.524, 3.501], [8.394, 9.052, 6.303], [10.391, 0.215, 6.746], [4.42, 6.373, 4.946], [5.951, 9.369, 12.296], [9.356, 3.321, 14.417], [6.304, 5.527, 1.212], [13.685, 2.709, 13.066], [4.77, 7.38, 8.376], [11.864, 11.641, 9.279], [3.86, 8.489, 10.858], [1.399, 1.446, 13.825], [0.762, 1.504, 9.717], [12.988, 12.626, 13.114], [9.629, 0.327, 9.509], [14.055, 8.729, 8.543], [12.0, 2.147, 2.647], [7.599, 7.745, 2.299], [14.347, 3.586, 2.7], [12.857, 0.395, 0.647], [14.089, 11.272, 10.989], [9.552, 11.66, 6.764], [2.119, 14.752, 11.501], [1.848, 9.612, 5.35], [0.852, 9.178, 13.462], [2.661, 9.624, 0.681], [2.126, 13.457, 7.107], [7.87, 7.947, 8.798]]}}, "structure_relaxed_by_dft": {"cubic_cell_side_angstrom": 14.778, "positions_angstrom": {"Ge": [[10.742, 11.377, 0.931], [8.159, 2.725, 9.423], [1.438, 0.73, 6.142], [8.081, 5.522, 7.875], [13.905, 11.127, 14.421], [5.784, 12.711, 8.268], [1.071, 7.391, 6.988], [3.998, 12.985, 5.314], [12.764, 5.179, 7.156], [4.273, 12.457, 1.663], [5.999, 11.793, 11.309], [11.345, 6.261, 13.035], [8.563, 13.573, 13.555], [14.727, 5.234, 13.445], [13.609, 5.953, 3.447], [12.288, 13.192, 1.737], [0.067, 9.828, 3.648], [13.73, 6.668, 10.165], [10.473, 5.708, 5.306], [5.692, 0.068, 5.312], [5.722, 3.723, 12.026], [6.994, 13.7, 2.212], [12.77, 14.666, 7.637], [8.01, 5.502, 14.047], [3.36, 2.7, 4.699], [11.206, 11.306, 4.522], [2.964, 3.554, 13.46]], "Se": [[2.091, 0.891, 3.833], [10.001, 0.08, 12.264], [13.932, 1.316, 6.137], [11.26, 6.44, 3.201], [6.232, 13.49, 12.986], [8.143, 5.433, 5.447], [9.337, 11.327, 13.793], [3.495, 4.031, 11.198], [9.745, 4.533, 9.222], [11.321, 7.058, 7.074], [10.922, 3.953, 12.41], [13.364, 12.382, 7.309], [7.62, 11.873, 9.529], [13.565, 4.469, 9.242], [5.979, 0.23, 7.684], [0.186, 7.561, 2.47], [14.702, 5.542, 5.736], [12.755, 9.615, 5.059], [6.912, 5.763, 11.949], [13.08, 6.408, 14.647], [6.392, 11.416, 1.902], [8.737, 14.602, 0.947], [7.765, 14.115, 4.415], [12.986, 0.711, 9.89], [12.207, 9.616, 0.385], [2.857, 11.936, 3.502], [9.531, 10.731, 2.883], [2.887, 4.783, 3.66], [7.035, 1.919, 11.38], [11.505, 3.622, 5.894], [1.912, 5.229, 0.012], [3.152, 11.842, 14.485], [11.713, 7.531, 11.08], [5.414, 11.347, 6.375], [9.505, 7.369, 14.067], [11.89, 13.554, 4.041], [2.711, 2.557, 6.985], [2.445, 5.979, 8.29], [6.331, 3.975, 8.361], [5.68, 2.3, 4.485], [4.891, 14.73, 1.721], [0.846, 6.305, 11.535], [4.095, 12.38, 9.955], [14.526, 12.352, 1.597], [5.12, 3.008, 14.268]], "Te": [[5.073, 8.31, 3.683], [8.555, 8.988, 6.028], [10.34, 0.106, 6.736], [4.828, 5.935, 4.991], [5.882, 9.352, 12.255], [9.447, 3.392, 14.43], [6.346, 5.53, 1.244], [13.772, 2.804, 13.04], [4.675, 7.33, 8.26], [11.792, 11.493, 9.097], [3.826, 8.458, 10.765], [1.37, 1.434, 13.823], [0.723, 1.396, 9.73], [13.285, 13.047, 12.813], [9.559, 0.408, 9.495], [14.172, 8.618, 8.537], [11.98, 2.207, 2.874], [7.51, 7.802, 2.36], [14.35, 3.57, 2.691], [12.183, 0.725, 0.552], [14.098, 11.398, 10.786], [9.592, 11.618, 6.61], [2.199, 14.753, 11.48], [2.072, 9.225, 5.564], [0.756, 9.51, 13.206], [2.512, 9.48, 0.559], [2.033, 13.156, 7.01], [7.82, 8.09, 8.545]]}}, "run_times": ["melt and quench on a learned NEP in LAMMPS, and an anneal on PET-MAD-S 1.6, 6 runs (100 atoms): 1,009 to 1,097 s each on 4 vCPUs (AMD EPYC).", "r²SCAN+rVV10 relaxation in VASP, 6 runs (100 atoms): 497 to 871 s each on 16 vCPUs (AMD EPYC, Intel Xeon).", "r²SCAN response to a field in VASP, 4 runs (100 atoms): 1,353 to 3,553 s each on 16 vCPUs (AMD EPYC, Intel Xeon).", "r²SCAN+rVV10 force constants in VASP, 4 runs (100 atoms): 562 to 861 s each on 16 vCPUs (AMD EPYC, Intel Xeon).", "r²SCAN+rVV10 elastic constants in VASP, 6 runs (100 atoms): 978 to 1,564 s each on 16 vCPUs (AMD EPYC, Intel Xeon).", "HSE06 levels in VASP, 4 runs (100 atoms): 172 to 226 s each on 16 vCPUs (AMD EPYC, Intel Xeon).", "r²SCAN optical spectrum in VASP, 4 runs (100 atoms): 461 to 946 s each on 16 vCPUs (AMD EPYC, Intel Xeon)."]}